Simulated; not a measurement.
{"formula": "MgNiIr", "space_group": "Imma", "property": "magnetic moments under pressure", "method": {"name": "r²SCAN, from cells of slightly less and more volume with the shape and atoms relaxed, at 0 K", "program": "dft", "known_error": "In our tests of r²SCAN on three strongly magnetic metals, the net moment's fall with pressure was within 12% of the measured one in two of them, but three times too small in YFe₂, and in 29 crystals whose d ln m/d ln V was 1 or more, another meta-GGA found no magnetic order in half, and typically differed by a factor of two in the rest."}, "notes": ["The values leave out spin–orbit coupling."], "caution": "The crystal's structure or ground state is in some doubt; see the notes after the results.", "values": {"log_moment_slope_with_log_volume": null, "hydrostatic_bulk_modulus_GPa": 173}, "structure": {"cell": {"a": 4.794, "b": 5.112, "c": 7.076}, "sites": [["Mg", "4e", 0, 0.25, 0.6261], ["Ni", "4c", 0.25, 0.25, 0.25], ["Ir", "4a", 0, 0, 0]], "relaxed_in": "r²SCAN", "starting_structure": "a calculated one from the Alexandria database"}, "ground_state": {"method": "r²SCAN", "program": "dft", "energy_above_hull_meV_per_atom": 15, "magnetic_order": "ferromagnetic", "kind_of_order_is_decided_in_this_method": false}, "notes_on_the_results": {"notes": ["With 2% less and more volume (steps of 0.02 in ln V), and the shape and atoms relaxed, in the same magnetic order, the pressure changes by +3.63 and −3.31 GPa, which is a bulk modulus of 173 GPa. Each 1% of volume changes a by 0.42%, b by 0.20% and c by 0.39%.", "The moments are too weak for a slope, at 0.028 μB per atom. From the squeezed cell to the stretched one, the integral of the spin density's size is 0.016, 0.028 and 0.037 μB per atom.", "The remaining notes are on the crystal's structure and ground state.", "The magnetic order is undecided, since the lowest states are too close to rank with confidence. DFT often gives a metal weak moments that the real one lacks, so this one's may not be real."]}, "run_times": {"this_property": ["r²SCAN relaxation in a fixed cell, 6 runs (6 atoms, 1,152 k-points, spin-polarised): from 15 s (1 step) to 25 s (3 steps) on 16 vCPUs (AMD EPYC), summing to 2.0 min."]}}